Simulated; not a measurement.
{"formula": "SF6", "space_group": "C2/m", "property": "Bader charges", "method": {"name": "r²SCAN+rVV10, with Bader's analysis of the density", "program": "our DFT code", "known_error": "In our tests on over 100 crystals, our DFT code's and VASP's mean charges of an element differed by 0.01 e in the median, and by about 0.3 e at most, in perchlorates, where our DFT code's match a calculation with all the electrons."}, "notes": ["A Bader charge is not an oxidation state: in a salt it's usually smaller, and in an alloy it also counts how the atoms share the space.", "Our own script averages the atoms' charges, and gives any maximum of the density on a bond between two like atoms of a non-metal or metalloid to those atoms.", "The remaining notes are on the crystal's structure and ground state.", "In a crystal of molecules, the gap in r²SCAN+rVV10 was typically 35 to 45% narrower than by G₀W₀ in our tests."], "structure": {"cell": {"a": 13.444, "b": 7.991, "c": 4.643, "beta": 95.78}, "sites": [["S", "2a", 0, 0, 0], ["S", "4i", 0.3319, 0, 0.4199], ["F", "4i", 0.0705, 0, 0.2918], ["F", "4i", 0.2533, 0, 0.6493], ["F", "4i", 0.4104, 0, 0.1905], ["F", "8j", 0.0667, 0.1393, 0.8761], ["F", "8j", 0.1062, 0.3607, 0.402], ["F", "8j", 0.23, 0.3607, 0.7584]], "relaxed_in": "r²SCAN+rVV10", "starting_structure": "a measured one from the Crystallography Open Database"}, "values": {"mean_charges_e": {"S": 4.12, "F": -0.69}, "mean_basin_volumes_Å3": {"S": 2.6, "F": 13.3}}, "ground_state": {"method": "r²SCAN+rVV10", "program": "our DFT code", "energy_above_hull_meV_per_atom": 0, "magnetic_order": "none"}, "notes_on_the_results": {"notes": ["The remaining notes are on the crystal's structure and ground state.", "Its volume ends 7% smaller than in the measured structure from which it began. The calculation leaves out thermal and zero-point expansion."]}, "run_times": {"this_property": ["Our DFT code, r²SCAN+rVV10 single point with Bader charges (21 atoms, 144 k-points): 20 s on 16 vCPUs (AMD EPYC)."]}}